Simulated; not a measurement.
{"formula": "CsCrGeTe3", "space_group": "P2_1/m", "property": "magnetic ground state among collinear orders", "method": {"name": "r²SCAN+rVV10", "program": "dft", "known_error": "On insulators without a U in our tests, it told rightly whether a magnet has a net moment or is an antiferromagnet in 124 of 135, missed measured ordered moments by 0.4 μB on average, and gave an order to 9 of 22 that really have none. Its competing phases and elements may have used any of our builds. Put on one zero, their energies agreed within 0.13 meV per atom in nine of ten, but about one magnetic run in fifty ended in another state."}, "notes": ["The moments are spins alone, and a site's is that within a sphere whose radius is about 0.4 of its atom's shortest bond.", "A label such as Te1 counts that element's sites, in the structure's order.", "The values with spin–orbit coupling rest on a further run, with no atom moved and the spins started along c. All the others leave it out.", "Without a U, the gap in r²SCAN+rVV10 of a compound with moments on an open d shell can be several times too narrow.", "With spin–orbit coupling a gap in r²SCAN+rVV10 is usually too narrow, so it needn't be nearer the real one than the gap without."], "caution": "Some of these results are doubtful; see the notes after them.", "values": {"magnetic_order": "ferromagnetic", "kind_of_order_is_decided_in_this_method": false, "net_moment_μB_per_formula_unit": 3.0, "magnetisation_T": 0.17, "site_moments_μB": {"Cr": 3.17, "Te1": -0.07, "Te2": -0.16, "Te3": -0.03}, "with_spin_orbit": {"sizes_of_spin_moments_μB": {"Cr": 3.17, "Te": {"from": 0.03, "to": 0.16}}, "net_spin_moment_μB_per_formula_unit": 3.01}, "without_it_on_the_same_k_points": {"sizes_of_spin_moments_μB": {"Cr": 3.17, "Te": {"from": 0.03, "to": 0.16}}, "net_spin_moment_μB_per_formula_unit": 3.0}, "list_of_orders": [{"order": "parallel spins", "energy_meV_per_magnetic_atom": 0}, {"order": "spins opposed in none of the Cr–Cr pairs at 3.98 Å, none at 8.35 Å and all at 9.26 Å", "energy_meV_per_magnetic_atom": 0.0}, {"order": "spins opposed in none of the Cr–Cr pairs at 3.98 Å, all at 8.35 Å and none at 9.26 Å", "energy_meV_per_magnetic_atom": 3.7}, {"order": "spins opposed in none of the Cr–Cr pairs at 3.98 Å, all at 8.35 Å and all at 9.26 Å", "energy_meV_per_magnetic_atom": 3.8}, {"order": "spins opposed in all of the Cr–Cr pairs at 3.98 Å, none at 8.35 Å and all at 9.26 Å", "energy_meV_per_magnetic_atom": 50}]}, "structure": {"cell": {"a": 9.442, "b": 4.077, "c": 11.393, "beta": 113.97}, "sites": [["Cs", "2e", 0.2201, 0.25, 0.2659], ["Cr", "2e", 0.6307, 0.25, 0.1567], ["Ge", "2e", 0.1139, 0.25, 0.5477], ["Te", "2e", 0.1502, 0.25, 0.7913], ["Te", "2e", 0.5835, 0.25, 0.9052], ["Te", "2e", 0.6692, 0.25, 0.4156]], "relaxed_in": "r²SCAN+rVV10", "starting_structure": "a calculated one from the Open Quantum Materials Database"}, "ground_state": {"method": "r²SCAN+rVV10", "program": "dft", "energy_above_hull_meV_per_atom": 14}, "notes_on_the_results": {"notes": ["By their coarse meshes of k-points, the list's energies can be several meV off.", "The magnetic order is undecided, since the lowest states are too close to rank with confidence. One of them has opposed spins and no net moment, and the values are for another.", "This is the lowest state found from ten collinear starts. The list's distances and energies, per Cr, are from rougher runs with fewer k-points, on the structure relaxed from parallel spins. With the full k-points, and relaxed only where that promised a gain, the best other state lies within 0.1 meV per Cr of it. The gap depends on the order: in r²SCAN+rVV10 and on the same k-points, another state, with opposed spins and no net moment, has a gap that is 0.07 eV wider. In the rougher runs, an opposed order at +3.7 meV per Cr has a gap in r²SCAN+rVV10 that is 0.17 eV wider than parallel spins'. The list leaves out further states, from +28 up."]}}